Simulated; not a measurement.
{"formula": "SrHfS3", "space_group": "Pnma", "property": "point defect", "of": {"defect": "Cl on S's site", "site": ["S", "4c", 0.4823, 0.25, 0.5941]}, "method": {"name": "r²SCAN supercell at one k-point, searched from several starting structures in PBEsol, corrected for its size, and set against HSE06's band edges", "program": "VASP 6.6.1, with our DFT code for the band edges and the permittivity, and pydefect 0.10.1 for the correction", "known_error": "Twenty donors' levels were 0.15 eV from measured ones on average, but the seven deeper than 0.1 eV were 0.4 off and the worst 1.4; formation energies were 0.5 eV off for Schottky and Frenkel pairs, nearly all in halides, and a like calculation of neutral oxygen vacancies was 0.8 eV off."}, "notes": ["Charges from +1 to −1 were calculated, in a supercell of 60 atoms whose images lie 9.8 Å apart. There, at one mean-value k-point, away from Γ, VASP relaxed eleven defect structures with PBEsol, and then, with r²SCAN, the best at each charge that the defect held. A relaxation stops, often at its first step in the second functional, once it is predicted to gain under 4 meV more in the first or 8 meV in the second, and that gain is counted. One that runs out of steps may have up to 50 meV left. The size correction (after Kumagai and Oba) uses a static permittivity of 36 to 40 by axis. Of two sites it is on the one that is lowest at a charge of +1, by 0.08 eV in PBEsol. Its other charges were started only there, and on another site its levels may differ.", "Only the nearest neighbours are listed, so longer bonds may be left out.", "The remaining notes are on the crystal's structure and ground state.", "The gap in r²SCAN is typically 20 to 30% too narrow, by our tests.", "With spin–orbit coupling a gap in r²SCAN is usually too narrow, so it needn't be nearer the real one than the gap without."], "caution": "Some of these results are doubtful; see the notes after them.", "values": {"host_band_gap_eV": 2.32, "stable_charges": [1, 0], "transition_levels": [{"charges": "+1/0", "above_valence_band_eV": 2.32, "below_conduction_band_eV": 0.0, "kind": "shallow donor"}], "formation_energy_with_fermi_level_at_valence_band_top_eV": {"+1": -1.54, "0": 0.78}, "formation_energy_with_fermi_level_in_mid_gap_eV": -0.38, "growth_for_these_energies": {"favours_the_defect": "most", "chemical_potentials_from_elements_at_0_K_eV": {"Cl": -2.84, "S": -2.04}, "in_equilibrium_with": ["solid SrS from the Materials Project", "solid SrCl₂ from the Materials Project", "solid SrHf₃S₆ from our own calculations"]}}, "structure": {"cell": {"a": 7.088, "b": 9.746, "c": 6.741}, "sites": [["Sr", "4c", 0.0768, 0.25, 0.4768], ["Hf", "4a", 0, 0, 0], ["S", "4c", 0.4823, 0.25, 0.5941], ["S", "8d", 0.1981, 0.548, 0.694]], "relaxed_in": "r²SCAN", "starting_structure": "a calculated one from the Materials Project"}, "ground_state": {"method": "r²SCAN", "program": "our DFT code", "energy_above_hull_meV_per_atom": 7, "magnetic_order": "none"}, "notes_on_the_results": {"notes": ["Aligned by the mean electrostatic potential, HSE06's valence-band top lies 0.35 eV below r²SCAN's, and its conduction-band bottom 0.14 eV above r²SCAN's, whose gap is 1.83 eV with the supercell's settings. These values leave out spin–orbit coupling, which narrows the ground state's gap by 0.11 eV. Unless it is said below, a deep level stays put while those edges move, so its depth changes by that edge's shift.", "The level (+1/0) is shallow: no deeper state of its electron was found by a search that began in PBEsol, and a hydrogen-like model with a calculated band mass of 0.45 free-electron masses binds it by under 0.01 eV.", "At a charge of +1, it has 2 Hf at 2.71 Å and 2 Sr at 3.02 Å, where S had 2 Hf at 2.52 Å and 2 Sr at 2.97 Å.", "At a charge of −1 the extra electrons spread widely from each of the search's usual starting structures that settled in PBEsol, whose conduction band lies too low. So four distorted starting structures were relaxed again at a k-point where that band lies 0.26 eV higher. None gave a settled structure with those electrons localised in the gap. A DX centre isn't ruled out.", "Cl₂ is taken as no richer than at 1000 K and 1 bar, and all else is at 0 K. With the Fermi level less than 1.54 eV above the valence-band top its energy is below zero, so it would form until it had pushed the Fermi level back.", "The remaining notes are on the crystal's structure and ground state.", "The crystal lies 7 meV per atom above another structure of this formula, one from OQMD in space group Pnma too but with its atoms arranged differently."]}, "run_times": {"this_property": ["Our DFT code, r²SCAN single point (20 atoms, 24 k-points): 33 s on 4 vCPUs (AMD EPYC).", "Our DFT code, HSE06 single point with band energies (20 atoms, 24 k-points, bands at 5 k-points): 4.3 min on 16 vCPUs (AMD EPYC).", "Our DFT code, r²SCAN single point with band energies (20 atoms, 54 k-points, bands at 4 k-points): 37 s on 4 vCPUs (AMD EPYC).", "Our DFT code, r²SCAN DFPT Γ-point phonons, permittivity and Born charges with their ground state (20 atoms, 36 k-points, further k-points of its own for the field's response): 3.1 min on 16 vCPUs (AMD EPYC).", "pydefect, finite-size charge corrections, 10 runs: 2 to 3 s each on 4 vCPUs (AMD EPYC), summing to 21 s.", "Its runs, timed or not, include those on the perfect crystal, and any on an element, but not those behind its hull of competing phases."]}}